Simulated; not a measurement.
{"formula": "Y3MgAgAu2Cd2", "space_group": "Amm2", "property": "relaxed structure and formation energy", "method": {"name": "r²SCAN", "program": "our DFT code", "known_error": "On alloys and other crystals with few anions or none in our tests, it missed measured formation enthalpies by 0.05 eV per atom and volumes by 1.5% on average. Its competing phases and elements may have used any of our builds. Put on one zero, their energies agreed within 0.13 meV per atom in nine of ten, but about one magnetic run in fifty ended in another state."}, "notes": ["A learned potential took the relaxation's first steps, and DFT finished it. No distortion of lower symmetry was looked for, except any that an order of spins or orbitals brings, so the crystal may be unstable against one.", "The values with spin–orbit coupling rest on a further run, with no atom moved. All the others leave it out. In our tests on six compounds, our DFT code and VASP differed by 0.01 eV per atom on average in the coupling's effect on the formation energy.", "The hull is built from a list of measured and predicted phases of these elements, in the same method. Most of those were relaxed by a learned potential and then loosely by DFT, which in a few left the potential's cell as it was.", "In our tests the cohesive energies of 22 transition metals missed by 0.4 eV per atom on average, and a compound carries its elements' errors in proportion.", "The states at the Fermi level are averaged over about 0.1 eV.", "A label such as Y1 counts that element's sites, in the structure's order.", "The formation energy is relative to hcp Y (ferromagnetic in r²SCAN, unlike the real metal; the moments lower that metal by about 40 meV per Y atom), hcp Mg, fcc Ag, fcc Au and hcp Cd.", "Our list of phases has no other structure of this formula, so none was compared."], "values": {"formation_energy_eV_per_atom": -0.631, "energy_above_hull_meV_per_atom": 0, "cohesive_energy_eV_per_atom": 3.51, "band_gap_eV": 0.0, "states_at_fermi_level_per_eV_per_atom": 0.72, "unenhanced_sommerfeld_coefficient_mJ_per_K2_per_mol_of_atoms": 1.69, "density_g_per_cm3": 8.29, "volume_Å3_per_atom": 22.64, "magnetic_order": "none", "formation_energy_with_spin_orbit_eV_per_atom": -0.653, "band_gap_with_spin_orbit_eV": 0.0, "states_at_fermi_level_with_spin_orbit_per_eV_per_atom": 0.63, "dimensions_of_bonding": 3, "is_polar": true, "nearest_neighbours_Å": {"Mg–Ag": 2.72, "Ag–Cd": 2.81, "Mg–Au": 2.87, "Y–Au": 3.04}, "neighbours": {"Y1": "4 Au at 3.04 Å, 1 Ag at 3.16 Å, 2 Mg at 3.30 Å and 4 Cd at 3.39 Å", "Y2": "4 Au (2 at 3.05 and 2 at 3.07 Å), 1 Ag at 3.21 Å, 4 Cd (2 at 3.21 and 2 at 3.38 Å) and 2 Mg at 3.47 Å", "Mg": "2 Ag at 2.72 Å, 2 Au at 2.87 Å, 6 Y (2 at 3.30 and 4 at 3.47 Å) and 2 Cd at 3.38 Å", "Ag": "2 Mg at 2.72 Å, 4 Cd at 2.81 Å and 3 Y (1 at 3.16 and 2 at 3.21 Å)", "Au": "1 Mg at 2.87 Å, 2 Cd at 2.97 and 2.98 Å and 6 Y (2 at 3.04, 2 at 3.05 and 2 at 3.07 Å)", "Cd": "2 Ag at 2.81 Å, 2 Au at 2.97 and 2.98 Å, 6 Y (2 at 3.21, 2 at 3.38 and 2 at 3.39 Å) and 1 Mg at 3.38 Å"}, "shortest_distances_of_other_pairs_Å": {"Cd–Cd": 3.47, "Y–Y": 3.92, "Mg–Mg": 3.92, "Ag–Ag": 3.92, "Au–Au": 3.92}, "lowest_mixture_of_other_formulas": [{"formula": "Y3AgAu2Cd3", "space_group": "P-62m", "share_of_atoms": 0.5, "formation_energy_eV_per_atom": -0.636, "structure_is_from": "OQMD"}, {"formula": "YMgAu", "space_group": "P-62m", "share_of_atoms": 0.333, "formation_energy_eV_per_atom": -0.738, "structure_is_from": "the Materials Project"}, {"formula": "YAgCd", "space_group": "P-62m", "share_of_atoms": 0.167, "formation_energy_eV_per_atom": -0.361, "structure_is_by_analogy": true}], "energy_above_that_mixture_meV_per_atom": -7}, "structure": {"cell": {"a": 3.924, "b": 13.488, "c": 7.7}, "sites": [["Y", "2a", 0, 0, 0], ["Y", "4d", 0, 0.2105, 0.3942], ["Mg", "2b", 0.5, 0, 0.3449], ["Ag", "2a", 0, 0, 0.5896], ["Au", "4e", 0.5, 0.1621, 0.1035], ["Cd", "4e", 0.5, 0.1285, 0.7213]], "relaxed_in": "r²SCAN", "before_relaxation": {"source": "a calculated one from the Open Quantum Materials Database", "space_group": "Amm2", "cell": {"a": 3.932, "b": 13.582, "c": 7.762}, "sites": [["Y", "2a", 0, 0, 0], ["Y", "4d", 0, 0.2082, 0.3964], ["Mg", "2b", 0.5, 0, 0.3436], ["Ag", "2a", 0, 0, 0.589], ["Au", "4e", 0.5, 0.162, 0.1047], ["Cd", "4e", 0.5, 0.1296, 0.7251]]}}, "notes_on_the_results": {"notes": ["No lower state came from starting with parallel or opposed spins."]}, "run_times": {"relaxation_and_ground_state": ["The learned potential PET-MAD, first guess at the structure, which DFT may not use (9 atoms): 9 s on 4 vCPUs (AMD EPYC).", "Our DFT code, r²SCAN single point, 9 runs (9 atoms): from 15 s (150 k-points, light settings) to 50 s (480 k-points) on 4 vCPUs (Intel Xeon), summing to 4.7 min.", "Our DFT code, r²SCAN single point, 4 runs (18 atoms, spin-polarised, light settings): from 20 s (75 k-points) to 47 s (96 k-points) on 16 vCPUs (Intel Xeon), summing to 2.3 min.", "Our DFT code, r²SCAN relaxation, 2 runs (9 atoms, 5 steps): 18 s (480 k-points) and 24 s (180 k-points) on 16 vCPUs (Intel Xeon).", "Our DFT code, r²SCAN single point with band energies (9 atoms, 210 k-points, bands at 204 k-points): 31 s on 16 vCPUs (Intel Xeon).", "Our DFT code, r²SCAN single point with density of states (9 atoms, 96 k-points, 768-point k-mesh for the density of states): 24 s on 16 vCPUs (Intel Xeon).", "Our DFT code, r²SCAN+SOC single point with density of states (9 atoms, 96 k-points, 768-point k-mesh for the density of states): 76 s on 16 vCPUs (Intel Xeon).", "Together these used 1.7 vCPU-hours."]}}